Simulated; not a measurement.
{"formula": "Sr8La3Ru3O21", "space_group": "P1", "property": "Mössbauer parameters", "of": {"nucleus": "99Ru"}, "method": {"name": "r²SCAN", "program": "dft", "known_error": "In our tests its isomer shifts missed 11 measured ones by 0.06 mm/s on average, of a range of 1.9."}, "notes": ["The parameters are for atoms at rest. Velocities are for the γ ray of 89.4 keV. The coupling is eQVzz, for the excited level's tabulated quadrupole moment Q of +231 mb (Stone, IAEA, INDC(NDS)-0833, 2021). A site's number counts its element's sites in the structure's order.", "The hyperfine field rests on the calculated magnetic order, leaves out its orbital and dipolar parts, which can be as large, and isn't given as a value. In our tests on two oxides, with parallel spins, it was 0.9 and 2.9 times the measured one.", "The isomer shift is against Ru metal, from the density at the nucleus by a straight line that is fitted to the measured shifts of 11 sites. Four of those are complex ions, which we calculated in salts of our own choice. We haven't compared this nucleus's calculated couplings with measured ones.", "The gradients are those of the magnetic state, whose order, uneven filling of the orbitals or slight distortion can give a site a gradient or an asymmetry that the structure's symmetry forbids.", "The gradient at Ru depends on how its open d shell is filled, which spin–orbit coupling, left out here, can change. In our tests on four salts of Fe with nearly degenerate d orbitals, the splittings were mostly 1.6 to 3 times too large.", "The remaining notes are on the crystal's structure and ground state.", "r²SCAN can choose the wrong magnetic order, or give one to a crystal that really has none."], "caution": "The crystal's structure or ground state is in some doubt; see the notes after the results.", "structure": {"cell": {"a": 5.739, "b": 6.909, "c": 14.63, "alpha": 98.82, "beta": 89.89, "gamma": 114.1}, "sites": [["Sr", "1a", 0, 0, 0], ["Sr", "1a", 0.0322, 0.1119, 0.7248], ["Sr", "1a", 0.0613, 0.148, 0.4852], ["Sr", "1a", 0.3425, 0.6656, 0.6638], ["Sr", "1a", 0.3854, 0.7955, 0.1373], ["Sr", "1a", 0.4681, 0.9284, 0.8782], ["Sr", "1a", 0.6909, 0.4309, 0.0599], ["Sr", "1a", 0.7926, 0.5665, 0.5145], ["La", "1a", 0.1398, 0.2924, 0.2547], ["La", "1a", 0.4106, 0.8265, 0.3926], ["La", "1a", 0.714, 0.4677, 0.805], ["Ru", "1a", 0.2059, 0.459, 0.9367], ["Ru", "1a", 0.5419, 0.1233, 0.6008], ["Ru", "1a", 0.8901, 0.7854, 0.2643], ["O", "1a", 0.0918, 0.6752, 0.9789], ["O", "1a", 0.182, 0.5293, 0.8106], ["O", "1a", 0.1875, 0.905, 0.5832], ["O", "1a", 0.1931, 0.4655, 0.4083], ["O", "1a", 0.2109, 0.3931, 0.0624], ["O", "1a", 0.2517, 0.9888, 0.2748], ["O", "1a", 0.3033, 0.2326, 0.8826], ["O", "1a", 0.4406, 0.3568, 0.6436], ["O", "1a", 0.452, 0.0606, 0.0446], ["O", "1a", 0.5204, 0.1796, 0.476], ["O", "1a", 0.5235, 0.6034, 0.2515], ["O", "1a", 0.5497, 0.0737, 0.7277], ["O", "1a", 0.5615, 0.6516, 0.9576], ["O", "1a", 0.6491, 0.8878, 0.551], ["O", "1a", 0.7753, 0.7876, 0.7803], ["O", "1a", 0.8064, 0.0268, 0.3207], ["O", "1a", 0.8563, 0.2537, 0.915], ["O", "1a", 0.8683, 0.8804, 0.1506], ["O", "1a", 0.9023, 0.3413, 0.6192], ["O", "1a", 0.9336, 0.7617, 0.3877], ["O", "1a", 0.9667, 0.5529, 0.2154]], "relaxed_in": "r²SCAN", "starting_structure": "a calculated one from the Alexandria database"}, "values": {"sites": {"Ru1": {"isomer_shift_mm_per_s": 0.24, "quadrupole_coupling_mm_per_s": -0.33, "Vzz_1e21_V_per_m2": -4.21, "asymmetry": 0.19, "Vzz_axis": "at 89° to its shortest bond (to O)", "contact_hyperfine_field_T": null}, "Ru2": {"isomer_shift_mm_per_s": 0.08, "quadrupole_coupling_mm_per_s": -0.28, "Vzz_1e21_V_per_m2": -3.62, "asymmetry": 0.71, "Vzz_axis": "towards a neighbouring O", "contact_hyperfine_field_T": null}, "Ru3": {"isomer_shift_mm_per_s": 0.29, "quadrupole_coupling_mm_per_s": -0.8, "Vzz_1e21_V_per_m2": -10.3, "asymmetry": 0.36, "Vzz_axis": "at 75° to its shortest bond (to O)", "contact_hyperfine_field_T": null}}, "mean_isomer_shift_mm_per_s": 0.21}, "ground_state": {"method": "r²SCAN", "program": "dft", "energy_above_hull_meV_per_atom": 33, "magnetic_order": "antiferromagnetic"}, "notes_on_the_results": {"notes": ["At Ru1 the calculation gives a contact hyperfine field of size 37.4 T.", "At Ru2 the calculation gives a contact hyperfine field of size 47.5 T.", "At Ru3 the calculation gives a contact hyperfine field of size 34.7 T.", "By Löwdin's projections, Ru1's d orbitals hold 5.96 electrons, and dxy + dx²−y² − (dxz + dyz)/2 − dz² is −0.21, with z along the axis of Vzz; Ru2's d orbitals hold 5.99 electrons, and dxy + dx²−y² − (dxz + dyz)/2 − dz² is 0.00, with z along the axis of Vzz; Ru3's d orbitals hold 5.92 electrons, and dxy + dx²−y² − (dxz + dyz)/2 − dz² is −0.28, with z along the axis of Vzz. These counts move charge from anions to cations, so they compare only between sites with like neighbours, and to about 0.03 electron. A positive imbalance makes Vzz more positive, but uneven p orbitals, which aren't counted, often outweigh it.", "The remaining notes are on the crystal's structure and ground state.", "Without a U, the gap in r²SCAN of a compound with moments on an open d shell can be several times too narrow.", "The ground state leaves out spin–orbit coupling, which is strong on Ru, and can change or remove the moments, and with them the order and any gap."]}, "run_times": {"this_property": ["r²SCAN single point with electric field gradients (70 atoms, 120 k-points, spin-polarised): 12 min on 32 vCPUs (AMD EPYC).", "r²SCAN single point (70 atoms, 120 k-points, spin-polarised): 12 min on 32 vCPUs (AMD EPYC).", "Together these used 13 vCPU-hours."]}}